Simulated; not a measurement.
{"formula": "KEu(CO3)2", "space_group": "C2/c", "property": "electric field gradients and quadrupole couplings", "method": {"name": "r²SCAN", "program": "dft", "known_error": "In our tests on 74 crystals, none a known magnet or with a U, 83 quadrupole couplings lay typically 10% from the measured ones, but small ones can be far off, and in four salts with nearly degenerate d orbitals Fe's Mössbauer splittings were mostly 1.6 to 3 times too large."}, "notes": ["The gradients are for atoms at rest. Vzz is the tensor's principal value of largest size. A coupling is the size of eQVzz/h, for the isotope's tabulated quadrupole moment Q (Stone, IAEA, INDC(NDS)-0833, 2021). A site's number counts its element's sites in the structure's order.", "Spin–orbit coupling is left out, which can move the gradients at and beside Eu. In our tests it moved some heavy elements' by next to nothing, and Bi's in Bi₂Se₃ by over half.", "The gradients are those of the magnetic state, whose order, uneven filling of the orbitals or slight distortion can give a site a gradient or an asymmetry that the structure's symmetry forbids. Where it makes a site's atoms differ, the largest is given. An NQR line leaves out the hyperfine field of that order, which would split it.", "The remaining notes are on the crystal's structure and ground state.", "r²SCAN puts Eu's filled 4f levels too high, which narrows the gap of a compound of divalent Eu or closes it, and its volume can be 5% too small. It also binds trivalent Eu too weakly, by about 0.6 eV for each Eu atom beyond its usual error, in our test against measurement.", "Beside the open 4f shell of trivalent Ce, Eu or Yb, the gap in r²SCAN usually opens at the 4f levels, and was 4 to 8 times too narrow in our tests on five oxides.", "r²SCAN can choose the wrong magnetic order, or give one to a crystal that really has none."], "caution": "Some of these results are doubtful; see the notes after them.", "structure": {"cell": {"a": 8.579, "b": 9.697, "c": 6.961, "beta": 111.19}, "sites": [["K", "4e", 0, 0.1301, 0.25], ["Eu", "4e", 0, 0.5981, 0.25], ["C", "8f", 0.2372, 0.3825, 0.2656], ["O", "8f", 0.0915, 0.3867, 0.1156], ["O", "8f", 0.1707, 0.223, 0.7079], ["O", "8f", 0.2234, 0.0131, 0.6141]], "relaxed_in": "r²SCAN", "starting_structure": "a calculated one from the Alexandria database"}, "values": {"sites": {"K": {"Vzz_1e21_V_per_m2": -0.71, "asymmetry": 0.58, "Vzz_axis": "along c", "isotope": "39K", "quadrupole_coupling_size_MHz": 1.04, "highest_NQR_line_MHz": 0.549}, "Eu": {"Vzz_1e21_V_per_m2": null}, "C": {"Vzz_1e21_V_per_m2": 2.91, "asymmetry": 0.28}, "O1": {"Vzz_1e21_V_per_m2": 11.9, "asymmetry": 0.53, "isotope": "17O", "quadrupole_coupling_size_MHz": 7.35, "highest_NQR_line_MHz": 2.1}, "O2": {"Vzz_1e21_V_per_m2": -11.8, "asymmetry": 0.97, "isotope": "17O", "quadrupole_coupling_size_MHz": 7.32, "highest_NQR_line_MHz": 1.95}, "O3": {"Vzz_1e21_V_per_m2": 10.8, "asymmetry": 0.92, "isotope": "17O", "quadrupole_coupling_size_MHz": 6.68, "highest_NQR_line_MHz": 1.79}}}, "ground_state": {"method": "r²SCAN", "program": "dft", "energy_above_hull_meV_per_atom": 0, "magnetic_order": "ferromagnetic"}, "notes_on_the_results": {"notes": ["In 10²¹ V/m², Vzz comes out as +5.4 (asymmetry 0.23) at Eu. That isn't given as a value, since the f shell isn't half full, and this calculation can't be relied on for which of its orbitals are filled.", "Where the asymmetry is near 1, Vzz's sign and axis say little.", "The remaining notes are on the crystal's structure and ground state.", "Its Eu has a moment of about 6 μB, which marks it as trivalent, or nearly so. The real trivalent ion has no moment in its ground state, since its orbital moment, which is left out here, cancels its spin. r²SCAN also puts its one empty majority-spin 4f level at or just above the Fermi level, which closes any real gap or makes it far too narrow."]}, "run_times": {"this_property": ["r²SCAN single point with electric field gradients (20 atoms, 192 k-points, spin-polarised): 61 s on 16 vCPUs (Intel Xeon)."]}}